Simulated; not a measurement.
{"formula": "Sc3RhInGa2Ge2", "space_group": "Amm2", "property": "relaxed structure and formation energy", "method": {"name": "r²SCAN", "program": "dft", "known_error": "On alloys and other crystals with few anions or none in our tests, it missed measured formation enthalpies by 0.05 eV per atom and volumes by 1.5% on average. Its competing phases and elements may have used any of our builds. Put on one zero, their energies agreed within 0.13 meV per atom in nine of ten, but about one magnetic run in fifty ended in another state."}, "notes": ["A learned potential took the relaxation's first steps, and DFT finished it. No distortion of lower symmetry was looked for, except any that an order of spins or orbitals brings, so the crystal may be unstable against one.", "The hull is built from a list of measured and predicted phases of these elements, in the same method. Most of those were relaxed by a learned potential and then loosely by DFT, which in a few left the potential's cell as it was.", "In our tests the cohesive energies of 22 transition metals missed by 0.4 eV per atom on average, and a compound carries its elements' errors in proportion.", "The states at the Fermi level are averaged over about 0.1 eV.", "A label such as Sc1 counts that element's sites, in the structure's order.", "Our list of phases has no other structure of this formula, so none was compared."], "structure": {"cell": {"a": 4.064, "b": 11.677, "c": 6.853}, "sites": [["Sc", "2a", 0, 0, 0], ["Sc", "4d", 0, 0.2075, 0.3869], ["Rh", "2a", 0, 0, 0.6125], ["In", "2b", 0.5, 0, 0.3502], ["Ga", "4e", 0.5, 0.1204, 0.7182], ["Ge", "4e", 0.5, 0.1718, 0.0877]], "relaxed_in": "r²SCAN", "before_relaxation": {"source": "a calculated one from the Open Quantum Materials Database", "space_group": "Amm2", "cell": {"a": 4.08, "b": 11.74, "c": 6.896}, "sites": [["Sc", "2a", 0, 0, 0], ["Sc", "4d", 0, 0.2082, 0.3865], ["Rh", "2a", 0, 0, 0.6123], ["In", "2b", 0.5, 0, 0.3491], ["Ga", "4e", 0.5, 0.1212, 0.7174], ["Ge", "4e", 0.5, 0.1714, 0.0871]]}}, "values": {"formation_energy_eV_per_atom": -0.788, "energy_above_hull_meV_per_atom": 20, "cohesive_energy_eV_per_atom": 4.49, "band_gap_eV": 0.0, "states_at_fermi_level_per_eV_per_atom": 0.28, "unenhanced_sommerfeld_coefficient_mJ_per_K2_per_mol_of_atoms": 0.67, "density_g_per_cm3": 6.51, "volume_Å3_per_atom": 18.07, "magnetic_order": "none", "dimensions_of_bonding": 3, "is_polar": true, "nearest_neighbours_Å": {"Rh–Ga": 2.58, "Ga–Ge": 2.59, "Sc–Rh": 2.66, "In–Ge": 2.69, "Sc–Ge": 2.83}, "neighbours": {"Sc1": "1 Rh at 2.66 Å, 4 Ge at 2.92 Å, 4 Ga at 3.14 Å, 2 In at 3.14 Å and 4 Sc (2 at 3.50 and 2 at 3.59 Å)", "Sc2": "4 Ge (2 at 2.83 and 2 at 2.92 Å), 1 Rh at 2.87 Å, 4 Ga (2 at 3.08 and 2 at 3.21 Å), 2 In at 3.17 Å and 4 Sc (1 at 3.50, 2 at 3.57 and 1 at 3.59 Å)", "Rh": "4 Ga at 2.58 Å, 3 Sc (1 at 2.66 and 2 at 2.87 Å) and 2 In at 2.71 Å", "In": "2 Ge at 2.69 Å, 2 Rh at 2.71 Å, 2 Ga at 2.89 Å and 6 Sc (2 at 3.14 and 4 at 3.17 Å)", "Ga": "2 Rh at 2.58 Å, 2 Ge at 2.59 and 2.60 Å, 1 Ga at 2.81 Å, 1 In at 2.89 Å and 6 Sc (2 at 3.08, 2 at 3.14 and 2 at 3.21 Å)", "Ge": "2 Ga at 2.59 and 2.60 Å, 1 In at 2.69 Å and 6 Sc (2 at 2.83 and 4 at 2.92 Å)"}, "shortest_distances_of_other_pairs_Å": {"Ge–Ge": 3.88}, "lowest_mixture_of_other_formulas": [{"formula": "Sc3RhGa3Ge2", "space_group": "P-62m", "share_of_atoms": 0.629, "formation_energy_eV_per_atom": -0.847, "structure_is_from": "OQMD"}, {"formula": "ScRhIn5", "space_group": "P4/mmm", "share_of_atoms": 0.156, "formation_energy_eV_per_atom": -0.459, "structure_is_by_analogy": true}, {"formula": "Sc11Ga2Ge8", "space_group": "I4/mmm", "share_of_atoms": 0.133, "formation_energy_eV_per_atom": -0.907, "structure_is_by_analogy": true}, {"formula": "ScRhGe", "space_group": "P-62m", "share_of_atoms": 0.057, "formation_energy_eV_per_atom": -1.055, "structure_is_from": "the Materials Project"}, {"formula": "ScGe", "space_group": "Cmcm", "share_of_atoms": 0.025, "formation_energy_eV_per_atom": -0.895, "structure_is_from": "the Materials Project"}], "energy_above_that_mixture_meV_per_atom": 20}, "notes_on_the_results": {"notes": ["The formation energy is relative to hcp Sc (ferromagnetic in r²SCAN, unlike the real metal; the moments lower that metal by about 40 meV per Sc atom), fcc Rh, tetragonal In, α-Ga and diamond Ge.", "No lower state came from starting with parallel spins."]}, "run_times": {"relaxation_and_ground_state": ["The learned potential PET-MAD, first guess at the structure, which DFT may not use (9 atoms): 18 s on 4 vCPUs (AMD EPYC).", "r²SCAN single point, 5 runs (9 atoms): from 14 s (180 k-points, light settings) to 33 s (540 k-points) on 4 vCPUs (AMD EPYC), summing to 1.9 min.", "r²SCAN relaxation, 2 runs (9 atoms): 18 s (240 k-points, 5 steps) and 18 s (540 k-points, 4 steps) on 16 vCPUs (AMD EPYC).", "r²SCAN single point with band energies (9 atoms, 288 k-points, bands at 246 k-points): 14 s on 16 vCPUs (AMD EPYC).", "Together these used 22 vCPU-minutes."]}}